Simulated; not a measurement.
{"material": "ZnO with Mg on 50% of the cation sites, as a (0001) film at -2% biaxial strain", "wanted": "its permittivity, stiffness and piezoelectric constants", "series": ["ZnO with n Mg on cation sites, in a cell of 48 formula units, as a film at -2% strain: the number n changes", "ZnO with 24 Mg on cation sites, in a cell of 48 formula units, as a film: the strain changes"], "method": "Plane-wave PAW DFT in our DFT code, at 0 K, in a neutral periodic cell of 48 formula units, Zn24Mg24O48, with a smooth cutoff centred at 570 eV (510 in HSE06). Structures were searched with the learned potential PET-MAD, and relaxed on the forces of r²SCAN+rVV10. The cations are in one fixed quasi-random arrangement. The film is a bulk cell with no surfaces, whose plane is held at this strain from the same composition's stress-free wurtzite phase (positive is tensile). Its height is free. Values in r²SCAN, PBEsol and LDA are each relaxed again in that functional, on its own lattice. Gaps are between the last filled and the first empty level on four k-points that include Γ, after a search for lower electronic states, and HSE06's are on the r²SCAN+rVV10 structures. Optical permittivities and Born charges are by perturbation theory, on k-points that our DFT code refines. The ions' harmonic response, the stiffness and the Berry phases are by finite differences on a shifted 2×2×2 k-mesh.", "definitions": "Permittivities are relative and at fixed strain, stiffnesses are at fixed field, and piezoelectric constants are the proper ones. All are those of one domain, with no part from moving walls, hopping defects or a change of phase. Axis 3 is c, from a cation to the anion that it bonds along c, and the tensors are averaged about it. d33f = e33/C33 and e31f = e31 − e33·C13/C33 are a clamped film's, kt² = e33²/(e33² + ε₀·ε33·C33), and the sound speed is the longitudinal one at open circuit. Stiffnesses are the slopes of the stress in the strained state, and C13 is that of σ3. The effective polar frequency is that at which one vibration with all the Born charges' strength would give the ions' part of the permittivity. The shifts are means along axis 3, for a field or a strain along it, and linearity is tested only there. Coordinations are Hoppe's effective ones.", "known_errors": ["Mean errors of r²SCAN+rVV10 against measurements at room temperature, with marks that were set beforehand: undoped wurtzites' stiffness, 5% on 15 values (mark 10%); undoped wurtzites' piezoelectric constants, 17% on 6 values (mark 20%); undoped wurtzites' static permittivity, 8% on 5 values (mark 15%); d33 in wurtzite alloys other than AlScN, 57% on 4 values (mark 30%), which misses; their gain in d33, 37% on 6 changes with doping (mark 50%); wurtzites' optical permittivity, 12% on 11 values (mark 10%) and 37% on 5 changes with doping (mark 50%), which misses.", "For ZnO and its alloys alone, the sizes were off by these amounts: static permittivity +12 to +18% (2 values); constants e +9 to +43% (3 values); constants d +71 to +122% (2 values); stiffness −19 to +14% (5 values); optical permittivity +13 to +20% (7 values).", "Most alloys' measured values are films' or resonators', and laboratories differ by up to about half, so that error may not all be the method's. Strained films, GaN's piezoelectric constants and hosts other than AlN, GaN and ZnO weren't checked against measurements.", "Against denser k-meshes, in three alloys, the semilocal permittivities, stiffnesses and e33 moved by 0.2% at most, and the shears' e by under 2%.", "In 8 polar cells VASP, along our DFT code's patterns of shifts, differed on average by 12.6% in the ions' part of ε33, 1.2% in e33 and 0.3% in C33.", "In 12 nitride alloys, the standard deviation between two or three quasi-random arrangements was 0 to 8% in e33, 1 to 12% in d33f and 0 to 5% in ε33."], "phases": {"wurtzite": {"static_permittivity_33": {"r²SCAN+rVV10": 7.25, "r²SCAN": 7.33, "PBEsol": 7.89, "LDA": 7.46}, "static_permittivity_11": {"r²SCAN+rVV10": 6.52, "r²SCAN": 6.56, "PBEsol": 7.09, "LDA": 6.77}, "optical_permittivity_33": {"r²SCAN+rVV10": 3.49, "r²SCAN": 3.46, "PBEsol": 3.85, "LDA": 3.78}, "optical_permittivity_11": {"r²SCAN+rVV10": 3.39, "r²SCAN": 3.36, "PBEsol": 3.74, "LDA": 3.66}, "e33_C_per_m2": {"r²SCAN+rVV10": 1.21, "r²SCAN": 1.16, "PBEsol": 1.16, "LDA": 1.23}, "e31_C_per_m2": {"r²SCAN+rVV10": -0.73, "r²SCAN": -0.71, "PBEsol": -0.72, "LDA": -0.74}, "e15_C_per_m2": {"r²SCAN+rVV10": -0.57, "r²SCAN": -0.55, "PBEsol": -0.55, "LDA": -0.58}, "d33f_pm_per_V": {"r²SCAN+rVV10": 5.25, "r²SCAN": 5.06, "PBEsol": 5.29, "LDA": 5.18}, "e31f_C_per_m2": {"r²SCAN+rVV10": -1.31, "r²SCAN": -1.25, "PBEsol": -1.26, "LDA": -1.34}, "thickness_coupling_kt2_percent": {"r²SCAN+rVV10": 9.0, "r²SCAN": 8.3, "PBEsol": 8.1, "LDA": 8.8}, "C33_GPa": {"r²SCAN+rVV10": 230, "r²SCAN": 230, "PBEsol": 219, "LDA": 237}, "C11_GPa": {"r²SCAN+rVV10": 215, "r²SCAN": 214, "PBEsol": 203, "LDA": 218}, "C12_GPa": {"r²SCAN+rVV10": 128, "r²SCAN": 125, "PBEsol": 120, "LDA": 132}, "C13_GPa": {"r²SCAN+rVV10": 110, "r²SCAN": 106, "PBEsol": 103, "LDA": 115}, "C44_GPa": {"r²SCAN+rVV10": 39, "r²SCAN": 40, "PBEsol": 37, "LDA": 38}, "sound_speed_along_c_km_per_s": {"r²SCAN+rVV10": 7.59, "r²SCAN": 7.58, "PBEsol": 7.4, "LDA": 7.59}, "gap_eV": {"r²SCAN+rVV10": 2.43, "r²SCAN": 2.47, "PBEsol": 1.84, "LDA": 1.97, "HSE06": 3.72}, "lattice_constants_A": {"r²SCAN+rVV10": [3.182, 5.244], "r²SCAN": [3.189, 5.257], "PBEsol": [3.19, 5.264], "LDA": [3.151, 5.203]}, "what_explains_them_in_r²SCAN+rVV10": {"c_over_a": 1.648, "mean_u": 0.3748, "least_and_most_buckling_of_a_column_A": [0.65, 0.66], "volume_per_cation_site_A3": 22.99, "density_g_per_cm3": 4.394, "by_element": {"Zn": {"coordination": 4.0, "bond_A": 1.961, "bader_charge_e": 1.27, "born_charge_11_33_e": [1.95, 2.04], "shift_against_O_pm_per_MV_per_cm": 0.26, "shift_against_O_pm_per_percent_of_strain": 1.16}, "Mg": {"coordination": 4.0, "bond_A": 1.948, "bader_charge_e": 1.73, "born_charge_11_33_e": [1.87, 1.93], "shift_against_O_pm_per_MV_per_cm": 0.22, "shift_against_O_pm_per_percent_of_strain": 1.23}, "O": {"coordination": 4.0, "bond_A": 1.955, "bader_charge_e": -1.5, "born_charge_11_33_e": [-1.91, -1.98]}}, "mean_stress_in_the_plane_GPa": -4.4, "effective_polar_frequency_11_33_per_cm": [476, 450], "ions'_part_of_the_permittivity_33": {"linear": 3.76, "between fields of ±1 MV/cm": 3.76}, "with_the_ions_clamped": {"e33_C_per_m2": -0.45, "C33_GPa": 316}, "ions'_part_of_e33_C_per_m2": {"linear": 1.66, "between strains of ±0.5%": 1.66}}}}, "changes": {"from": "ZnO with Mg on 50% of the cation sites, as a (0001) film at 0% biaxial strain", "the wurtzite phase's static permittivity along c": {"r²SCAN+rVV10": -0.51, "r²SCAN": -0.49, "PBEsol": -0.54, "LDA": -0.51, "methods_agree_on_the_sign": "yes"}, "the wurtzite phase's e33, in C/m²": {"r²SCAN+rVV10": -0.33, "r²SCAN": -0.32, "PBEsol": -0.32, "LDA": -0.33, "methods_agree_on_the_sign": "yes"}, "the wurtzite phase's d33 with its plane clamped, in pm/V": {"r²SCAN+rVV10": -3.22, "r²SCAN": -3.03, "PBEsol": -3.21, "LDA": -3.13, "methods_agree_on_the_sign": "yes"}, "the wurtzite phase's thickness coupling kt², in %": {"r²SCAN+rVV10": -7.0, "r²SCAN": -6.4, "PBEsol": -6.3, "LDA": -6.7, "methods_agree_on_the_sign": "yes"}, "the wurtzite phase's C33, in GPa": {"r²SCAN+rVV10": 48, "r²SCAN": 47, "PBEsol": 45, "LDA": 49, "methods_agree_on_the_sign": "yes"}}, "r²SCAN+rVV10_structure_of_the_wurtzite_phase": {"cell_A": [[9.547, 0.0, 0.0], [0.0, 11.024, 0.0], [0.0, 0.0, 10.487]], "fractional_positions": {"Zn": "0.9992 0.9979 0.9996; 0.1687 0.2494 0.9999; 0.0013 0.0006 0.5006; 0.1647 0.2516 0.4999; 0.9998 0.1674 0.7502; 0.1687 0.4164 0.7514; 0.0003 0.6654 0.2484; 0.9994 0.4984 0.5002; 0.0011 0.6669 0.7511; 0.3337 0.1675 0.2508; 0.4994 0.4165 0.2505; 0.5017 0.2506 0.5016; 0.5004 0.9165 0.2502; 0.4979 0.9171 0.7520; 0.8322 0.2493 0.0015; 0.6654 0.0002 0.5008; 0.8334 0.2492 0.5002; 0.6661 0.1673 0.7513; 0.8334 0.4171 0.7508; 0.6649 0.4998 0.0001; 0.8326 0.9154 0.2502; 0.6693 0.5005 0.4997; 0.8331 0.7477 0.5005; 0.6673 0.6674 0.7516", "Mg": "0.9992 0.1655 0.2470; 0.1673 0.4165 0.2486; 0.9997 0.4988 0.9982; 0.1663 0.7498 0.0001; 0.1651 0.9159 0.2509; 0.1652 0.7495 0.5003; 0.1660 0.9172 0.7500; 0.3322 0.0019 0.0005; 0.4998 0.2521 0.9990; 0.3335 0.0012 0.4996; 0.3337 0.1665 0.7490; 0.5020 0.4177 0.7489; 0.3353 0.5006 0.0002; 0.4989 0.7506 0.9993; 0.3339 0.6668 0.2520; 0.3325 0.4999 0.5007; 0.5014 0.7499 0.5009; 0.3321 0.6663 0.7513; 0.6683 0.9993 0.9984; 0.6654 0.1658 0.2496; 0.8327 0.4166 0.2477; 0.8353 0.7498 0.9979; 0.6672 0.6677 0.2489; 0.8330 0.9180 0.7480", "O": "0.0000 0.9991 0.1875; 0.1655 0.2499 0.1878; 0.9999 0.1665 0.4343; 0.1675 0.4176 0.4353; 0.9999 0.0002 0.6881; 0.1673 0.2499 0.6874; 0.0000 0.1663 0.9382; 0.1680 0.4175 0.9393; 0.0000 0.4979 0.1852; 0.1683 0.7501 0.1876; 0.0003 0.6657 0.4367; 0.1681 0.9159 0.4378; 0.0011 0.4996 0.6879; 0.1676 0.7510 0.6875; 0.0009 0.6655 0.9388; 0.1681 0.9160 0.9372; 0.3313 0.9997 0.1878; 0.5006 0.2498 0.1858; 0.3335 0.1675 0.4388; 0.4998 0.4177 0.4387; 0.3315 0.0007 0.6868; 0.4994 0.2512 0.6892; 0.3353 0.1669 0.9357; 0.4992 0.4170 0.9354; 0.3327 0.5010 0.1874; 0.4997 0.7490 0.1869; 0.3335 0.6670 0.4395; 0.4988 0.9161 0.4383; 0.3353 0.5007 0.6876; 0.4988 0.7496 0.6882; 0.3329 0.6669 0.9383; 0.4992 0.9177 0.9401; 0.6667 0.0003 0.1855; 0.8322 0.2494 0.1891; 0.6665 0.1663 0.4359; 0.8337 0.4157 0.4346; 0.6658 0.0001 0.6886; 0.8329 0.2503 0.6872; 0.6652 0.1662 0.9391; 0.8329 0.4164 0.9382; 0.6668 0.5009 0.1881; 0.8332 0.7492 0.1848; 0.6659 0.6671 0.4354; 0.8332 0.9162 0.4384; 0.6676 0.5010 0.6871; 0.8340 0.7510 0.6882; 0.6667 0.6681 0.9395; 0.8325 0.9154 0.9346"}}, "run_times": ["one phase's search with PET-MAD, and its r²SCAN+rVV10 relaxations in our DFT code (96 atoms): 93 s on 4 vCPUs (AMD EPYC).", "one phase's search with PET-MAD, and its r²SCAN+rVV10 relaxations in our DFT code (96 atoms): 87 s on 8 vCPUs (AMD EPYC).", "one phase's r²SCAN+rVV10 relaxations in our DFT code as a clamped film, with starts and steps from PET-MAD (96 atoms): 96 s on 8 vCPUs (AMD EPYC).", "r²SCAN+rVV10 relaxations and responses to fields and strains, for 1 phase, in our DFT code (96 atoms): 93 s on one H200.", "the phases relaxed again in r²SCAN, in our DFT code, with steps from PET-MAD (96 atoms): 81 s on 8 vCPUs (AMD EPYC).", "r²SCAN relaxations and responses to fields and strains, for 1 phase, in our DFT code (96 atoms): 66 s on one H200.", "the phases relaxed again in PBEsol, in our DFT code, with steps from PET-MAD (96 atoms): 56 s on 8 vCPUs (Intel Xeon).", "PBEsol relaxations and responses to fields and strains, for 1 phase, in our DFT code (96 atoms): 62 s on one H200.", "the phases relaxed again in LDA, in our DFT code, with steps from PET-MAD (96 atoms): 87 s on 8 vCPUs (AMD EPYC).", "LDA relaxations and responses to fields and strains, for 1 phase, in our DFT code (96 atoms): 48 s on one H200.", "HSE06 single points in our DFT code, with a search for lower electronic states (96 atoms): 11 s on one H200."]}